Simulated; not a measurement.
{"material": "amorphous SiO₂/largely crystalline HfO₂ with an oxide layer of 50% Al and 50% P", "family": "dipole layers between amorphous silica and largely crystalline hafnia", "design": {"dopant": "P", "codopant": "Al", "share": 50}, "added_cations_1e14_per_cm2": {"Al": 3.63, "P": 3.63}, "method": "Learned potentials made this structure. NEP89 quenched the two films, and PET-MAD relaxed them, and then, with every mass set to 25 u, melted the middle of the stack at 5000 K, held it at 3200 K for 4.5 ps, cooled it to 1400 K in 9 ps and then to 100 K, and relaxed it. r²SCAN at 500 eV (PAW, Γ point, dipole correction) then relaxed it for up to 12 steps, towards 0.12 eV/Å. Atoms tagged 0 stayed where the potentials put them, and those tagged 2 moved as one body. The undoped stacks' and crystalline oxides' values were calculated beforehand in the DFT code, with the same PAW files. A threshold shift is the vacuum step of a blank, which is the same stack with a layer of HfO₂, less this stack's. In trials with P alone, no chain of bonds joined the silica to the hafnia in 3 of 16 cells. The shift of such a cell is that of two separate faces with the oxide between them, and not of a bonded gate stack.", "check_against_measurements": "This method missed its check: for six elements, differences between mean shifts were 0.32 V off, where 0.25 was allowed and predicting no change gives 0.44. That supports a large change's direction, and not its size. The other quantities are unchecked. Measured with Al alone, in other stacks: +40 mV for each 10¹⁴/cm² (Suarez-Segovia et al., IEEE Electron Device Letters), and +0.12 V for 0.56 nm of its oxide (Zheng et al., IEEE Transactions on Electron Devices, 2022). No measured shift was compared for P.", "limits": "There is no silicon channel, gate metal or fixed charge, and the layer was put at the interface by hand. The potentials have no explicit long-range electrostatics. PET-MAD's energies favour large dipoles more than r²SCAN's do, so it probably exaggerates differences between layers. The slab's free faces can set its gap. The melt's height is fixed by an assumed volume for each oxide, which the added thickness mostly repeats.", "note": "This is one small glass. Its step scatters from glass to glass by 0.6 to 1.2 V, depending on the layer, so only the mean of many is a prediction. A state's shares are as the DFT code divides it among the atoms, and another division would give other shares.", "zero_of_the_shifts": "The blank only adds HfO₂ to HfO₂, which should shift nothing, yet its vacuum step lies 0.26 ± 0.05 V from that of the stack with no layer, for an unknown cause. So the zero of these shifts is unsure by about that much, and those from the blank were mostly more negative than the measured ones. This layer's mean shift is negative from the blank and positive from the stack with no layer, so the calculation doesn't show which way it moves a threshold.", "threshold_shift_of_all_cells_V": {"mean": -0.025, "standard_error": 0.11, "cells": 124, "mean_from_the_stack_with_no_layer": 0.246}, "r2SCAN": {"vacuum_step_hafnia_less_silica_eV": -1.576, "slab_gap_eV": 3.48, "highest_filled_state_shares": {"O": 0.95, "Si": 0.0, "Hf": 0.01, "Al": 0.0, "P": 0.04}, "lowest_empty_state_shares": {"O": 0.4, "Si": 0.0, "Hf": 0.6, "Al": 0.0, "P": 0.0}, "threshold_shift_V": 0.608, "largest_force_left_eV_per_angstrom": 0.104, "dopants": {"Al": {"effective_coordination_number": 3.85, "oxygen_bond_angstrom": 1.762, "share_of_its_oxygens_on_Si": 0.13, "share_of_its_oxygens_on_Hf": 0.4}, "P": {"effective_coordination_number": 3.91, "oxygen_bond_angstrom": 1.537, "share_of_its_oxygens_on_Si": 0.0, "share_of_its_oxygens_on_Hf": 0.5}}, "Si_O_Si_bridges": 47, "oxygens_on_one_Si": 2, "O_O_bonds": 0}, "structure_from_the_learned_potentials": {"cell_angstrom": [10.5, 10.5, 30.0], "elements": "O O O Si O O Si O O Si Si Si O O Si Si O Si O Si O Si Si Si O O Si O Si O O O Si Si O O Si O O Si O O Si O O O O O O O O O O Si O Si Si O O Si O O O O O O O O Si O O O O Hf Hf O O O O O O O O Hf Hf O O Hf O O O Hf O O O O Hf Hf O O O O Hf O Hf O O O Hf O Hf Hf O O O O O Hf Hf Hf O O O Hf Hf O O Hf O Hf O O O Hf O Hf O O O O Hf O Hf O Al O O P Al O O O O O O O Al P O O P O O O O O Al P", "tags": "011011110011110001000010000011011101011110111101000011001110011110001010212112212221211212111111112222111222212212111221122122111222221121122211111111111111111111111111", "positions_angstrom": [[9.99, 1.163, 5.687], [7.009, 0.763, 11.439], [4.268, 9.25, 13.252], [6.334, 0.602, 7.477], [10.348, 8.05, 9.593], [7.806, 5.469, 12.794], [6.962, 4.25, 12.224], [0.585, 9.295, 11.677], [8.33, 4.993, 8.18], [7.31, 4.896, 9.444], [0.016, 1.847, 9.638], [4.178, 8.522, 10.112], [8.58, 9.526, 10.625], [0.525, 2.8, 10.87], [10.016, 8.405, 8.068], [2.273, 7.023, 7.297], [2.165, 5.665, 6.399], [7.668, 6.802, 11.862], [5.89, 4.426, 8.763], [10.462, 2.546, 6.476], [2.137, 4.033, 8.468], [7.879, 7.685, 6.254], [4.25, 3.878, 11.444], [8.198, 4.75, 6.563], [9.816, 9.944, 7.567], [5.176, 10.099, 6.925], [4.969, 8.501, 7.147], [7.59, 0.715, 6.458], [6.074, 1.811, 12.141], [7.305, 6.325, 10.302], [8.616, 7.689, 7.691], [5.08, 2.519, 11.057], [1.293, 3.89, 11.858], [9.796, 8.568, 11.012], [2.608, 6.528, 8.822], [7.527, 3.877, 10.708], [9.007, 10.452, 6.242], [2.862, 3.446, 12.146], [3.872, 4.793, 10.202], [7.874, 0.365, 10.151], [2.654, 0.375, 11.694], [3.49, 7.952, 6.702], [4.914, 7.713, 12.858], [9.146, 7.447, 11.94], [8.959, 1.516, 9.917], [4.928, 1.031, 13.032], [8.546, 9.016, 5.49], [0.708, 4.245, 13.296], [6.987, 0.029, 8.842], [0.841, 7.789, 7.346], [8.214, 6.169, 5.72], [1.482, 3.083, 6.115], [4.186, 7.463, 11.379], [4.123, 10.428, 12.106], [6.249, 7.796, 6.409], [5.566, 3.624, 7.364], [2.433, 5.15, 9.607], [6.489, 7.747, 12.452], [0.938, 0.511, 9.702], [2.477, 4.132, 6.883], [10.492, 2.224, 8.059], [6.944, 2.84, 13.019], [4.869, 9.865, 10.791], [2.631, 9.003, 9.867], [4.562, 7.017, 14.244], [5.664, 2.043, 7.677], [4.088, 3.887, 6.736], [4.992, 8.235, 8.736], [1.684, 10.025, 10.715], [6.736, 4.058, 6.316], [1.369, 5.177, 10.821], [9.41, 3.754, 6.133], [3.528, 0.263, 22.496], [4.111, 0.505, 20.316], [2.115, 5.52, 22.981], [2.96, 3.09, 18.221], [8.178, 9.455, 20.547], [8.736, 2.021, 24.461], [8.738, 9.017, 24.462], [6.318, 3.276, 18.211], [1.0, 0.27, 22.696], [6.251, 3.771, 22.696], [0.678, 9.021, 24.508], [6.833, 9.36, 19.139], [10.032, 0.269, 24.088], [1.657, 5.469, 18.379], [2.344, 0.684, 14.334], [2.116, 9.02, 22.981], [6.474, 7.344, 19.555], [8.737, 5.521, 24.463], [0.039, 9.989, 18.708], [9.293, 3.233, 20.579], [5.532, 0.46, 18.777], [4.723, 2.457, 20.437], [9.917, 7.176, 19.747], [7.538, 2.339, 20.808], [4.784, 7.209, 20.595], [6.199, 3.737, 20.054], [8.779, 7.264, 22.504], [3.486, 9.018, 24.454], [8.78, 0.265, 22.505], [0.677, 2.021, 24.509], [1.356, 7.053, 19.927], [5.199, 9.267, 20.67], [4.127, 0.164, 15.054], [6.252, 0.272, 22.696], [3.526, 3.767, 22.498], [0.998, 3.77, 22.693], [4.779, 7.27, 24.083], [1.942, 5.371, 20.909], [7.368, 9.021, 22.989], [2.114, 2.021, 22.981], [9.759, 4.038, 15.785], [5.925, 2.02, 24.509], [4.653, 5.112, 20.263], [7.42, 5.261, 20.829], [10.239, 1.569, 20.416], [4.779, 0.269, 24.081], [10.032, 3.769, 24.087], [10.123, 10.142, 20.688], [2.338, 2.035, 20.915], [1.001, 7.269, 22.695], [6.253, 7.271, 22.698], [3.056, 3.737, 20.202], [4.779, 3.77, 24.082], [5.926, 5.52, 24.51], [9.222, 4.454, 19.121], [6.399, 1.538, 17.183], [5.938, 0.294, 15.704], [7.366, 2.021, 22.988], [3.484, 2.018, 24.452], [3.486, 5.521, 24.453], [0.679, 5.519, 24.508], [10.032, 7.269, 24.087], [1.863, 1.264, 16.822], [8.291, 6.271, 19.174], [3.528, 7.266, 22.496], [2.83, 10.454, 18.997], [3.276, 7.591, 19.532], [8.777, 3.768, 22.505], [7.367, 5.521, 22.99], [5.926, 9.022, 24.509], [1.808, 9.683, 17.574], [0.207, 10.042, 16.193], [0.795, 4.445, 15.032], [2.128, 3.471, 15.82], [7.858, 0.285, 17.886], [2.788, 2.53, 16.824], [4.377, 7.54, 15.925], [4.15, 1.975, 16.309], [9.79, 1.938, 17.219], [1.292, 8.956, 20.924], [7.967, 7.599, 15.293], [1.387, 7.7, 17.673], [3.437, 9.127, 16.172], [1.126, 5.972, 15.858], [0.898, 0.841, 15.215], [7.419, 7.38, 16.633], [5.383, 4.73, 12.254], [8.093, 8.236, 17.817], [9.281, 2.6, 15.915], [10.034, 1.832, 14.762], [7.778, 2.433, 15.869], [5.887, 7.791, 16.766], [7.596, 5.964, 17.272], [3.388, 6.386, 16.783], [9.536, 0.167, 17.429], [1.902, 6.304, 17.128]]}, "structure_after_r2SCAN": {"cell_angstrom": [10.5, 10.5, 30.0], "elements": "O O O Si O O Si O O Si Si Si O O Si Si O Si O Si O Si Si Si O O Si O Si O O O Si Si O O Si O O Si O O Si O O O O O O O O O O Si O Si Si O O Si O O O O O O O O Si O O O O Hf Hf O O O O O O O O Hf Hf O O Hf O O O Hf O O O O Hf Hf O O O O Hf O Hf O O O Hf O Hf Hf O O O O O Hf Hf Hf O O O Hf Hf O O Hf O Hf O O O Hf O Hf O O O O Hf O Hf O Al O O P Al O O O O O O O Al P O O P O O O O O Al P", "tags": "011011110011110001000010000011011101011110111101000011001110011110001010212112212221211212111111112222111222212212111221122122111222221121122211111111111111111111111111", "positions_angstrom": [[9.99, 1.163, 5.687], [7.003, 0.717, 11.447], [4.252, 9.053, 13.14], [6.334, 0.602, 7.477], [10.344, 8.03, 9.59], [7.853, 5.367, 12.751], [6.973, 4.171, 12.184], [0.566, 9.305, 11.66], [8.33, 4.993, 8.18], [7.31, 4.896, 9.444], [0.035, 1.739, 9.592], [4.185, 8.457, 10.106], [8.532, 9.439, 10.625], [0.624, 2.678, 10.77], [10.016, 8.405, 8.068], [2.273, 7.023, 7.297], [2.165, 5.665, 6.399], [7.73, 6.729, 11.871], [5.89, 4.426, 8.763], [10.462, 2.546, 6.476], [2.137, 4.033, 8.468], [7.879, 7.685, 6.254], [4.262, 3.829, 11.425], [8.198, 4.75, 6.563], [9.816, 9.944, 7.567], [5.176, 10.099, 6.925], [4.969, 8.501, 7.147], [7.59, 0.715, 6.458], [6.032, 1.722, 12.165], [7.35, 6.304, 10.304], [8.616, 7.689, 7.691], [5.07, 2.456, 11.066], [1.309, 3.752, 11.795], [9.79, 8.538, 11.012], [2.608, 6.528, 8.822], [7.535, 3.827, 10.665], [9.007, 10.452, 6.242], [2.884, 3.419, 12.159], [3.861, 4.736, 10.186], [7.866, 0.31, 10.168], [2.687, 0.38, 11.568], [3.49, 7.952, 6.702], [4.965, 7.555, 12.756], [9.2, 7.39, 11.952], [8.994, 1.42, 9.934], [4.903, 0.902, 13.033], [8.546, 9.016, 5.49], [0.598, 3.869, 13.206], [6.987, 0.029, 8.842], [0.841, 7.789, 7.346], [8.214, 6.169, 5.72], [1.482, 3.083, 6.115], [4.264, 7.312, 11.279], [4.095, 10.336, 12.092], [6.249, 7.796, 6.409], [5.566, 3.624, 7.364], [2.429, 5.139, 9.609], [6.547, 7.679, 12.436], [0.947, 0.398, 9.595], [2.477, 4.132, 6.883], [10.492, 2.224, 8.059], [6.909, 2.78, 13.011], [4.873, 9.783, 10.79], [2.626, 8.901, 9.902], [4.608, 6.771, 14.092], [5.664, 2.043, 7.677], [4.088, 3.887, 6.736], [4.992, 8.235, 8.736], [1.688, 9.978, 10.674], [6.736, 4.058, 6.316], [1.365, 5.103, 10.833], [9.41, 3.754, 6.133], [3.543, -0.723, 22.262], [4.152, -0.443, 20.098], [2.131, 4.534, 22.747], [2.826, 2.272, 18.087], [8.191, 8.536, 20.239], [8.751, 1.035, 24.226], [8.753, 8.031, 24.228], [6.249, 2.412, 17.986], [1.016, -0.716, 22.461], [6.267, 2.786, 22.462], [0.694, 8.035, 24.273], [6.808, 8.406, 18.847], [10.047, -0.716, 23.854], [1.715, 4.69, 18.068], [2.262, 0.008, 14.035], [2.132, 8.034, 22.747], [6.512, 6.365, 19.322], [8.752, 4.536, 24.229], [-0.024, 9.203, 18.467], [9.27, 2.353, 20.309], [5.519, -0.454, 18.524], [4.762, 1.493, 20.236], [9.929, 6.044, 19.478], [7.555, 1.376, 20.57], [4.831, 6.242, 20.387], [6.221, 2.786, 19.842], [8.795, 6.278, 22.269], [3.502, 8.032, 24.22], [8.795, -0.721, 22.27], [0.693, 1.035, 24.274], [1.363, 6.113, 19.717], [5.239, 8.309, 20.419], [3.952, -0.385, 15.024], [6.268, -0.714, 22.461], [3.542, 2.781, 22.264], [1.014, 2.784, 22.459], [4.795, 6.284, 23.848], [1.919, 4.383, 20.666], [7.383, 8.035, 22.754], [2.13, 1.035, 22.746], [9.709, 3.288, 15.688], [5.941, 1.034, 24.275], [4.691, 4.156, 20.124], [7.505, 4.273, 20.589], [10.242, 0.704, 20.265], [4.794, -0.717, 23.847], [10.047, 2.783, 23.853], [10.098, 9.26, 20.455], [2.376, 1.04, 20.7], [1.016, 6.283, 22.46], [6.268, 6.286, 22.463], [3.091, 2.766, 20.07], [4.795, 2.784, 23.848], [5.942, 4.534, 24.276], [9.046, 3.409, 18.727], [6.403, 0.687, 16.962], [5.828, -0.441, 15.456], [7.382, 1.035, 22.753], [3.5, 1.032, 24.217], [3.502, 4.535, 24.218], [0.695, 4.533, 24.273], [10.047, 6.283, 23.853], [1.946, 0.467, 16.539], [8.268, 5.288, 18.828], [3.544, 6.28, 22.262], [2.805, 9.552, 18.839], [3.304, 6.614, 19.375], [8.792, 2.782, 22.27], [7.382, 4.535, 22.755], [5.941, 8.036, 24.275], [1.742, 8.944, 17.384], [0.177, 9.281, 15.919], [0.705, 3.806, 14.926], [2.015, 2.788, 15.7], [7.818, -0.635, 17.575], [2.729, 1.84, 16.646], [4.423, 7.013, 15.809], [4.132, 1.44, 16.122], [9.787, 1.1, 16.999], [1.204, 7.994, 20.679], [7.88, 7.013, 15.082], [1.42, 6.967, 17.527], [3.392, 8.495, 16.08], [1.108, 5.346, 15.655], [0.836, 0.083, 14.936], [7.421, 6.643, 16.418], [5.407, 4.693, 12.203], [8.218, 7.31, 17.635], [9.267, 1.833, 15.737], [10.018, 1.147, 14.539], [7.77, 1.627, 15.677], [5.93, 7.206, 16.73], [7.489, 5.17, 16.892], [3.413, 5.753, 16.494], [9.493, -0.67, 17.154], [1.946, 5.621, 16.895]]}, "run_times": ["melt and quench of 2 cells with the learned potential PET-MAD, 64 runs (168 atoms): 2,604 to 7,128 s each on 4 vCPUs (AMD EPYC, Intel Xeon).", "r²SCAN relaxation, 127 runs (168 atoms): 114 to 1,436 s each on 16 vCPUs (AMD EPYC, Intel Xeon).", "HSE06 single point, 4 runs (168 atoms): 409 to 771 s each on 16 vCPUs (AMD EPYC, Intel Xeon)."]}